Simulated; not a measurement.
{"formula": "CsC4O2N2H3S", "space_group": "C2/m", "property": "phonon spectrum", "method": {"name": "harmonic phonons by finite displacements in r²SCAN", "program": "The DFT code for the forces and phonopy 4.13 for the interpolation, with our own scripts for the force constants and sums", "known_error": "In our tests of r²SCAN on insulators without moments, the highest optical frequency at Γ, without any longitudinal shift, was typically 1.3% from the measured one (91 crystals) and the entropy at 298 K 1.2% (62), with nine in ten within about 6 and 4%, but one soft polar mode was 30% too low."}, "notes": ["The force constants are from frozen waves at 6 distinct wavevectors, on a superlattice that is at least 14 Å across.", "The LO–TO splitting is from Born charges and ε∞ found by perturbation theory with r²SCAN.", "The sums over the modes are given whether or not the crystal survives to each temperature, and leave out anharmonicity and thermal expansion.", "An instability between the calculated wavevectors could be missed, as could a weak one to a uniform strain.", "The Debye temperature is that of a Debye spectrum with the same mean frequency, and can lie far from the usual one, which rests on the sound waves.", "Wavevectors q are in the reciprocal axes of the conventional cell. After ≡ comes the shortest equivalent one.", "The remaining notes are on the crystal's structure and ground state.", "The gap in r²SCAN is typically 20 to 30% too narrow, by our tests."], "caution": "Some of these results are doubtful; see the notes after them.", "structure": {"cell": {"a": 8.12, "b": 11.847, "c": 7.777, "beta": 101.13}, "sites": [["Cs", "4g", 0, 0.2455, 0], ["C", "4i", 0.1838, 0, 0.7113], ["C", "4i", 0.2672, 0, 0.3798], ["C", "8j", 0.2091, 0.1027, 0.6321], ["O", "8j", 0.1992, 0.1991, 0.6975], ["N", "8j", 0.25, 0.0968, 0.4656], ["H", "4i", 0.1527, 0, 0.8401], ["H", "8j", 0.2311, 0.3277, 0.5946], ["S", "4i", 0.3063, 0, 0.1738]], "relaxed_in": "r²SCAN", "starting_structure": "a measured one from the Crystallography Open Database"}, "values": {"has_imaginary_modes": null, "highest_frequency_cm-1": 3214, "optical_frequencies_at_gamma_cm-1": [32, 45, 55, 63, 68, 73, 81, 92, 93, 93, 112, 113, 114, 123, 156, 159, 169, 204, 215, 218, 233, 284, 287, 406, 408, 466, 490, 517, 532, 607, 608, 617, 627, 641, 646, 727, 729, 730, 734, 798, 802, 907, 941, 944, 949, 949, 951, 1001, 1010, 1014, 1014, 1210, 1216, 1247, 1249, 1328, 1329, 1370, 1398, 1454, 1459, 1493, 1495, 1572, 1575, 1638, 1650, 1657, 1677, 3083, 3092, 3098, 3141, 3214, 3214], "frequencies_at_zone_boundary_cm-1": {"q = (0, 0, 1/2)": [16, 27, 29, 37, 40, 47, 59, 70, 73, 77, 92, 92, 95, 113, 121, 124, 127, 164, 169, 170, 206, 216, 219, 230, 282, 287, 406, 407, 462, 493, 517, 532, 608, 608, 618, 627, 636, 640, 730, 732, 733, 734, 799, 804, 908, 940, 943, 947, 948, 951, 1002, 1011, 1015, 1016, 1219, 1230, 1247, 1249, 1328, 1329, 1370, 1415, 1453, 1458, 1494, 1495, 1575, 1586, 1638, 1658, 1663, 1673, 3083, 3092, 3098, 3141, 3214, 3214], "q = (1, 0, 0) ≡ (0, 1, 0)": [19, 35, 39, 41, 51, 53, 55, 62, 71, 76, 91, 92, 93, 111, 111, 112, 133, 158, 165, 169, 214, 214, 215, 225, 283, 289, 405, 409, 466, 492, 519, 532, 608, 608, 616, 627, 641, 646, 727, 729, 731, 733, 799, 803, 918, 924, 932, 944, 946, 975, 1001, 1010, 1014, 1022, 1211, 1214, 1247, 1250, 1328, 1337, 1374, 1393, 1456, 1461, 1491, 1500, 1570, 1573, 1636, 1665, 1674, 1697, 3086, 3091, 3097, 3173, 3214, 3214], "q = (1, 0, 1/2) ≡ (0, 1, 1/2)": [25, 30, 40, 47, 48, 53, 55, 57, 63, 82, 86, 86, 101, 111, 112, 124, 126, 167, 168, 169, 212, 215, 218, 226, 285, 288, 406, 407, 463, 487, 518, 532, 608, 609, 617, 628, 636, 640, 730, 731, 732, 733, 799, 804, 918, 924, 932, 943, 946, 974, 1002, 1011, 1015, 1020, 1212, 1222, 1247, 1250, 1330, 1333, 1376, 1393, 1450, 1464, 1491, 1500, 1575, 1578, 1654, 1659, 1664, 1681, 3084, 3093, 3098, 3157, 3214, 3214], "q = (1/2, 1/2, 1/2)": [30, 36, 40, 44, 48, 55, 63, 64, 77, 81, 92, 95, 99, 99, 110, 112, 151, 152, 167, 167, 212, 212, 223, 225, 287, 289, 405, 406, 472, 473, 528, 529, 610, 611, 621, 621, 635, 641, 728, 730, 734, 734, 799, 806, 914, 924, 942, 946, 952, 961, 1005, 1006, 1015, 1016, 1217, 1222, 1248, 1249, 1329, 1331, 1381, 1391, 1456, 1460, 1493, 1496, 1573, 1582, 1653, 1654, 1667, 1674, 3089, 3090, 3122, 3127, 3214, 3214], "q = (1/2, 1/2, 0)": [34, 36, 36, 38, 51, 53, 67, 71, 77, 77, 84, 96, 98, 99, 110, 114, 149, 149, 158, 162, 210, 211, 224, 226, 288, 289, 406, 407, 475, 475, 530, 532, 610, 610, 620, 621, 643, 645, 725, 730, 730, 734, 802, 803, 915, 923, 943, 947, 954, 962, 1005, 1005, 1014, 1016, 1211, 1214, 1248, 1249, 1332, 1333, 1378, 1389, 1457, 1461, 1493, 1495, 1569, 1575, 1655, 1657, 1670, 1677, 3090, 3090, 3128, 3134, 3214, 3214]}, "dispersion_cm-1": {"(ζ, 0, 0)": {"ζ = 0": [0, 0, 0, 32, 45, 55, 68, 73, 75, 82, 92, 93, 95, 112, 113, 114, 123, 156, 166, 169, 206, 215, 218, 233, 284, 287, 406, 408, 466, 491, 517, 532, 607, 608, 617, 627, 642, 646, 727, 729, 730, 734, 802, 807, 907, 941, 944, 949, 949, 962, 1001, 1010, 1014, 1014, 1211, 1216, 1247, 1249, 1328, 1329, 1370, 1399, 1454, 1459, 1493, 1495, 1572, 1575, 1638, 1650, 1657, 1677, 3083, 3092, 3098, 3141, 3214, 3214], "ζ = 1/2*": [20, 24, 42, 42, 45, 55, 64, 65, 71, 79, 86, 96, 99, 110, 113, 115, 126, 156, 165, 167, 209, 215, 216, 229, 283, 288, 406, 409, 467, 492, 518, 532, 607, 608, 617, 627, 643, 645, 725, 730, 730, 734, 802, 806, 911, 935, 938, 944, 948, 970, 1000, 1011, 1014, 1018, 1211, 1216, 1246, 1250, 1329, 1333, 1372, 1396, 1454, 1462, 1492, 1497, 1568, 1576, 1638, 1659, 1671, 1676, 3085, 3093, 3099, 3155, 3214, 3214], "ζ = 1": [19, 35, 39, 41, 51, 53, 55, 62, 71, 76, 91, 92, 93, 111, 111, 112, 133, 158, 165, 169, 214, 214, 215, 225, 283, 289, 405, 409, 466, 492, 519, 532, 608, 608, 616, 627, 641, 646, 727, 729, 731, 733, 799, 803, 918, 924, 932, 944, 946, 975, 1001, 1010, 1014, 1022, 1211, 1214, 1247, 1250, 1328, 1337, 1374, 1393, 1456, 1461, 1491, 1500, 1570, 1573, 1636, 1665, 1674, 1697, 3086, 3091, 3097, 3173, 3214, 3214]}, "(0, ζ, 0)": {"ζ = 0": [0, 0, 0, 32, 45, 63, 67, 68, 73, 81, 92, 93, 93, 113, 113, 114, 123, 156, 159, 169, 204, 215, 218, 233, 287, 293, 406, 408, 466, 490, 517, 554, 607, 608, 617, 627, 641, 646, 727, 729, 730, 734, 799, 802, 907, 941, 944, 949, 949, 951, 1002, 1010, 1014, 1014, 1210, 1216, 1247, 1249, 1328, 1342, 1370, 1398, 1454, 1464, 1493, 1495, 1572, 1575, 1650, 1657, 1677, 1717, 3083, 3098, 3141, 3160, 3214, 3214], "ζ = 1/2*": [13, 33, 37, 43, 48, 60, 65, 73, 76, 82, 89, 92, 98, 98, 111, 115, 145, 148, 159, 160, 208, 212, 221, 228, 287, 293, 406, 408, 474, 475, 528, 538, 610, 612, 620, 621, 641, 646, 727, 729, 731, 733, 799, 803, 913, 926, 944, 945, 945, 966, 1004, 1006, 1013, 1017, 1211, 1213, 1248, 1249, 1328, 1338, 1382, 1386, 1459, 1461, 1492, 1497, 1572, 1573, 1644, 1661, 1673, 1709, 3088, 3092, 3119, 3167, 3214, 3214], "ζ = 1": [19, 35, 39, 41, 51, 53, 55, 62, 71, 76, 91, 92, 93, 111, 111, 112, 133, 158, 165, 169, 214, 214, 215, 225, 283, 289, 405, 409, 466, 492, 519, 532, 608, 608, 616, 627, 641, 646, 727, 729, 731, 733, 799, 803, 918, 924, 932, 944, 946, 975, 1001, 1010, 1014, 1022, 1211, 1214, 1247, 1250, 1328, 1337, 1374, 1393, 1456, 1461, 1491, 1500, 1570, 1573, 1636, 1665, 1674, 1697, 3086, 3091, 3097, 3173, 3214, 3214]}, "(0, 0, ζ)": {"ζ = 0": [0, 0, 0, 32, 45, 55, 63, 68, 73, 89, 92, 93, 101, 112, 113, 114, 123, 156, 160, 169, 206, 215, 218, 233, 284, 287, 406, 409, 466, 497, 517, 532, 607, 608, 617, 627, 642, 646, 727, 730, 730, 734, 801, 802, 907, 941, 944, 949, 949, 951, 1001, 1010, 1014, 1016, 1216, 1229, 1247, 1249, 1328, 1329, 1370, 1415, 1454, 1459, 1493, 1495, 1572, 1585, 1638, 1657, 1663, 1677, 3083, 3092, 3098, 3143, 3214, 3214], "ζ = 1/4*": [11, 20, 30, 37, 39, 51, 58, 67, 73, 82, 92, 92, 99, 112, 119, 121, 123, 160, 165, 169, 206, 215, 218, 231, 283, 287, 406, 408, 464, 495, 517, 532, 608, 608, 618, 627, 639, 643, 729, 730, 731, 734, 800, 804, 908, 940, 944, 948, 948, 951, 1001, 1011, 1015, 1016, 1217, 1230, 1247, 1249, 1328, 1329, 1370, 1415, 1453, 1459, 1494, 1495, 1573, 1586, 1638, 1657, 1663, 1675, 3083, 3092, 3098, 3142, 3214, 3214], "ζ = 1/2": [16, 27, 29, 37, 40, 47, 59, 70, 73, 77, 92, 92, 95, 113, 121, 124, 127, 164, 169, 170, 206, 216, 219, 230, 282, 287, 406, 407, 462, 493, 517, 532, 608, 608, 618, 627, 636, 640, 730, 732, 733, 734, 799, 804, 908, 940, 943, 947, 948, 951, 1002, 1011, 1015, 1016, 1219, 1230, 1247, 1249, 1328, 1329, 1370, 1415, 1453, 1458, 1494, 1495, 1575, 1586, 1638, 1658, 1663, 1673, 3083, 3092, 3098, 3141, 3214, 3214]}}, "density_of_states": {"bin_width_cm-1": 200, "percent_of_modes": [26, 8, 8, 14, 9, 5, 10, 8, 5, 0, 0, 0, 0, 0, 0, 5, 3]}, "mean_frequency_cm-1": 883, "mean_frequency_by_element_cm-1": {"Cs": 52, "C": 906, "O": 479, "N": 755, "H": 1702, "S": 235}, "debye_temperature_of_the_mean_frequency_K": 1695, "widest_gap_cm-1": 1366, "branch_groups": [{"branches": 20, "range_cm-1": [0, 170], "kinetic_energy_percent": {"Cs": 30, "O": 20, "S": 18, "C": 17, "N": 13}}, {"branches": 4, "range_cm-1": [204, 233], "kinetic_energy_percent": {"N": 38, "O": 29, "C": 27}}, {"branches": 2, "range_cm-1": [282, 293], "kinetic_energy_percent": {"O": 35, "S": 35, "N": 16, "C": 12}}, {"branches": 2, "range_cm-1": [405, 409], "kinetic_energy_percent": {"O": 63, "S": 32}}, {"branches": 2, "range_cm-1": [462, 499], "kinetic_energy_percent": {"C": 39, "S": 26, "O": 17, "N": 14}}, {"branches": 2, "range_cm-1": [517, 554], "kinetic_energy_percent": {"N": 36, "C": 31, "O": 27}}, {"branches": 4, "range_cm-1": [606, 628], "kinetic_energy_percent": {"O": 45, "C": 34, "N": 11}}, {"branches": 2, "range_cm-1": [635, 646], "kinetic_energy_percent": {"C": 78, "H": 12}}, {"branches": 4, "range_cm-1": [725, 734], "kinetic_energy_percent": {"C": 61, "H": 23, "N": 10}}, {"branches": 2, "range_cm-1": [798, 808], "kinetic_energy_percent": {"C": 60, "H": 34}}, {"branches": 6, "range_cm-1": [907, 975], "kinetic_energy_percent": {"H": 64, "C": 16, "N": 16}}, {"branches": 4, "range_cm-1": [1000, 1022], "kinetic_energy_percent": {"N": 52, "C": 21, "H": 20}}, {"branches": 2, "range_cm-1": [1210, 1231], "kinetic_energy_percent": {"C": 46, "H": 33, "N": 18}}, {"branches": 2, "range_cm-1": [1246, 1250], "kinetic_energy_percent": {"C": 44, "H": 42, "N": 14}}, {"branches": 2, "range_cm-1": [1328, 1342], "kinetic_energy_percent": {"C": 54, "O": 25, "H": 18}}, {"branches": 2, "range_cm-1": [1369, 1416], "kinetic_energy_percent": {"C": 84}}, {"branches": 2, "range_cm-1": [1450, 1464], "kinetic_energy_percent": {"C": 36, "H": 30, "N": 22, "O": 12}}, {"branches": 2, "range_cm-1": [1491, 1500], "kinetic_energy_percent": {"C": 47, "H": 43}}, {"branches": 2, "range_cm-1": [1568, 1587], "kinetic_energy_percent": {"C": 39, "H": 30, "N": 20, "O": 11}}, {"branches": 4, "range_cm-1": [1636, 1717], "kinetic_energy_percent": {"C": 57, "H": 26}}, {"branches": 4, "range_cm-1": [3083, 3173], "kinetic_energy_percent": {"H": 92}}, {"branches": 2, "range_cm-1": [3214, 3214], "kinetic_energy_percent": {"H": 92}}], "zero_point_energy_meV_per_atom": 164.3, "vibrational_free_energy_meV_per_atom": {"50 K": 164, "100 K": 161, "200 K": 151, "298 K": 137, "600 K": 69, "1000 K": -62}, "vibrational_entropy_J_per_K_mol_atoms": {"50 K": 3.0, "100 K": 6.6, "200 K": 12.0, "298 K": 16.2, "600 K": 26.4, "1000 K": 36.3}, "isochoric_heat_capacity_J_per_K_mol_atoms": {"50 K": 4.0, "100 K": 6.4, "200 K": 9.3, "298 K": 11.9, "600 K": 17.5, "1000 K": 20.9}, "isochoric_specific_heat_at_298_K_J_per_g_K": 0.559, "mean_on_site_force_constant_N_per_m": {"Cs": 26, "C": 796, "O": 399, "N": 793, "H": 232, "S": 198}, "rms_displacement_along_one_axis_at_298_K_Å": null, "rms_displacement_along_one_axis_at_0_K_Å": null, "rms_displacement_by_axis_at_298_K_Å": null}, "ground_state": {"method": "r²SCAN", "program": "dft", "energy_above_hull_meV_per_atom": 74, "magnetic_order": "none"}, "notes_on_the_results": {"notes": ["No mode is imaginary at the wavevectors that were calculated. Between them the interpolation dips to 7i cm⁻¹ in a few modes, which is probably its own error.", "The optical frequencies at Γ are without the shift of the longitudinal modes, which takes none above the highest.", "The zone's boundary is listed only where a wave doubles the cell. The softest mode there has 54% of its kinetic energy on Cs and 26% on S, and moves the atoms mostly along a. H moves furthest.", "The displacements are unsettled and may be far off, and the sums at 50 to 200 K are less sure than the rest, since they rest on the longest waves, which the interpolation makes too soft.", "A mode at Γ or on the zone's boundary is too soft, beside the calculation's noise, to be sure of its frequency or that it's real.", "The dispersion's lines are in the reciprocal axes of the conventional cell, and run from Γ up to the wave that doubles the primitive cell. A point with * is interpolated, which is least sure for the lowest branches, and can make a real mode imaginary. At ζ = 0 the longitudinal modes have their shift for that direction. Here the interpolation may well make the lowest modes too soft."]}, "run_times": {"this_property": ["r²SCAN single point, 189 runs: from 9 s (26 atoms, 4×4×4 k-mesh) to 34 s (52 atoms, 32 k-points) on 16 vCPUs, summing to 60 min.", "r²SCAN DFPT permittivity and Born charges with their ground state (26 atoms, 24 k-points, further k-points of its own for the field's response): 13 s on 16 vCPUs (AMD EPYC).", "phonopy, phonon spectrum and thermal properties from given force constants (26 atoms): 8 s on 4 vCPUs (AMD EPYC).", "phonopy, phonon density of states from given force constants (26 atoms): 4 s on 4 vCPUs (AMD EPYC).", "phonopy, phonon dispersion from given force constants (26 atoms): 2 s on 4 vCPUs (AMD EPYC).", "Together these used 16 vCPU-hours."]}}